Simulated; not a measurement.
{"formula": "K3Pb2NpS6", "space_group": "C2/m", "property": "magnetic ground state among collinear orders", "method": {"name": "r²SCAN+rVV10", "program": "dft", "known_error": "On compounds of Ce, Yb and the actinides in our tests, it told rightly whether a magnet has a net moment or is an antiferromagnet in 29 of 41, and gave moments to 30 of 43 that have no magnetic order."}, "notes": ["The moments are spins alone, and a site's is that within a sphere whose radius is about 0.4 of its atom's shortest bond.", "A label such as S1 counts that element's sites, in the structure's order.", "The values with spin–orbit coupling rest on a further run, with no atom moved and the spins started along c. All the others leave it out. A small change in an actinide's spin doesn't show that the coupling matters little.", "A partly filled 5f shell has several states in r²SCAN, and a calculation can end in one that is up to 0.1 eV per atom above the lowest, with another gap and another ranking of the magnetic orders.", "The moments on neptunium are the spins alone, without the orbital moment, which opposes the spin and is usually as large or larger. The real moments on neptunium, and their order, may be quite different, or they may vanish.", "r²SCAN puts the filled 5f levels of neptunium too high and the empty ones too low, so the real gap may be much wider than r²SCAN's.", "With spin–orbit coupling a gap in r²SCAN+rVV10 is usually too narrow, so it needn't be nearer the real one than the gap without."], "caution": "Some of these results are doubtful; see the notes after them.", "values": {"magnetic_order": "antiferromagnetic", "kind_of_order_is_decided_in_this_method": true, "net_moment_μB_per_formula_unit": 0.0, "site_moments_μB": {"Np": [2.42, -2.42], "S1": [0.1, -0.1], "S2": [0.07, -0.07]}, "with_spin_orbit": {"sizes_of_spin_moments_μB": {"Np": 2.21}}, "without_it_on_the_same_k_points": {"sizes_of_spin_moments_μB": {"Np": 2.42}}, "list_of_orders": [{"order": "the ground state's order (spins opposed in half of the Np–Np pairs at 7.26 Å, all at 7.29 Å and all at 7.52 Å)", "energy_meV_per_magnetic_atom": -3.8}, {"order": "spins opposed in half of the Np–Np pairs at 7.26 Å, all at 7.29 Å and none at 7.52 Å", "energy_meV_per_magnetic_atom": -3.3}, {"order": "spins opposed in all of the Np–Np pairs at 7.26 Å, none at 7.29 Å and all at 7.52 Å", "energy_meV_per_magnetic_atom": -0.3}, {"order": "parallel spins", "energy_meV_per_magnetic_atom": 0}]}, "structure": {"cell": {"a": 7.289, "b": 12.548, "c": 7.525, "beta": 108.58}, "sites": [["K", "2a", 0, 0, 0], ["K", "4g", 0, 0.3241, 0], ["Pb", "4h", 0, 0.1675, 0.5], ["Np", "2d", 0, 0.5, 0.5], ["S", "4i", 0.2716, 0, 0.7079], ["S", "8j", 0.2218, 0.3491, 0.7097]], "relaxed_in": "r²SCAN+rVV10", "starting_structure": "a calculated one from the Alexandria database"}, "ground_state": {"method": "r²SCAN+rVV10", "program": "dft", "energy_above_hull_meV_per_atom": 0}, "notes_on_the_results": {"notes": ["By their coarse meshes of k-points, the list's energies can be several meV off.", "Spins are opposed in half of the Np–Np pairs at 7.26 Å and in all at 7.29 Å. The spins form alternating (1 1 −1) layers, 5.4 Å apart. With its spins parallel, the net moment is 2.00 μB per formula unit, which counts the spin outside the spheres too.", "This is the lowest state found from seven collinear starts. The list's distances and energies, per Np, are from rougher runs with fewer k-points, on the structure relaxed from parallel spins. With the full k-points, and relaxed only where that promised a gain, this state lies 3.2 meV per Np below parallel spins. Relaxing this order promised next to no gain, so its structure is the one to which the parallel start relaxed. The list leaves out further states, from +0.1 up."]}}